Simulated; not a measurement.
{"formula": "Ag2MgSiSe3S", "space_group": "Cm", "property": "large polarons", "method": {"name": "r²SCAN, by Fröhlich's model and Feynman's solution of it, from the band masses, the Born charges and the vibrations at Γ", "program": "dft", "known_error": "In our tests on six simple semiconductors and halides, the electrons' coupling lay within 20% of the value that follows from measurements in five (listed by Devreese, arXiv:cond-mat/0004497) and was half of it in CuCl (whose measured phonon we took from memory), and holes, edges of d or f bands and compounds of Pb, Bi or Po weren't tested."}, "notes": ["Spin–orbit coupling is left out. Where an edge is made of the levels of Se, other than s levels, it can change that carrier's mass severalfold, and the other values change with the mass.", "Masses are in electron masses, at the polar phonons' energy from each band edge, and α is the Fröhlich coupling. The model leaves out short-range forces, which can trap a carrier whatever its α.", "Here k is in the reciprocal vectors of the cell that is given.", "The remaining notes are on the crystal's structure and ground state.", "r²SCAN puts Cu's and Ag's filled d levels too high, so such a compound's gap is typically 0.6 to 1.1 eV too narrow, and can close."], "caution": "Some of these results are doubtful; see the notes after them.", "structure": {"cell": {"a": 7.998, "b": 8.095, "c": 7.183, "beta": 123.52}, "sites": [["Ag", "4b", 0, 0.2327, 0], ["Mg", "2a", 0.4898, 0, 0.482], ["Si", "2a", 1.0006, 0, 0.4858], ["Se", "2a", 0.6573, 0, 0.2548], ["Se", "4b", 0.1082, 0.2273, 0.7121], ["S", "2a", 0.1167, 0, 0.2787]], "relaxed_in": "r²SCAN", "starting_structure": "a calculated one from the Open Quantum Materials Database"}, "values": {"electron_frohlich_coupling": 0.451, "electron_polaron_binding_meV": 15, "electron_polaron_mass_m_e": 0.21, "hole_frohlich_coupling": 1.06, "hole_polaron_binding_meV": 36, "hole_polaron_mass_m_e": 1.2, "mean_longitudinal_polar_phonon_meV": 33}, "ground_state": {"method": "r²SCAN", "program": "dft", "energy_above_hull_meV_per_atom": 53, "magnetic_order": "none"}, "notes_on_the_results": {"notes": ["ε∞ is 5.98 and ε₀ is 8.46, and 1/ε∞ − 1/ε₀, as a mean over directions, is 0.0492. The longitudinal polar modes that screen most lie between 18 and 60 meV. One mean stands for them only roughly.", "Electrons, at Γ: the conductivity mass is 0.19, and α uses ⟨√m⟩² = 0.19. Summed over the polar modes, α is 0.45, and with a mean phonon of 33 meV the length √(ħ/2mω) is 24.5 Å. The polaron is bound by 15.1 meV, and its mass is 0.21.", "Holes, at the zone-boundary point k = (1, 0, −0.5): the conductivity mass is 0.88, and α uses ⟨√m⟩² = 1.1. Summed over the polar modes, α is 1.06, and with a mean phonon of 33 meV the length √(ħ/2mω) is 10.0 Å. The polaron is bound by 35.7 meV, and its mass is 1.2. With the band's anisotropy, the coupling is taken to add to the polaron's mass as α = 1.48 would in a round band. By direction and band, the masses run from about 0.41 to 6.4 or more, so one mass stands for them only roughly. Another valley at Γ, 0.08 eV further from the gap, is left out.", "With so narrow a calculated gap, ε∞ and a light band's mass can be far off, and the polarons' values with them."]}, "run_times": {"this_property": ["r²SCAN DFPT Γ-point phonons, permittivity and Born charges with their ground state (8 atoms, 128 k-points, further k-points of its own for the field's response): 88 s on 16 vCPUs (AMD EPYC).", "r²SCAN single point with band energies, 4 runs (8 atoms, 60 k-points): from 9 s (bands at 5 k-points) to 28 s (bands at 105 k-points) on 4 vCPUs (AMD EPYC), summing to 73 s.", "Together these used 28 vCPU-minutes."]}}